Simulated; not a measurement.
{"formula": "Mn2NiCuSb2", "space_group": "R3m", "property": "plasma frequency and Fermi velocity", "method": {"name": "r²SCAN", "program": "The DFT code and BoltzTraP2 26.3.1", "known_error": "In our tests on 28 metals, its plasma frequencies missed the measured ones by 13% in the median and were mostly too high, most of all in the magnets Fe and FeSn, at 1.7 and 2.6 times the measured."}, "notes": ["BoltzTraP2 interpolated the bands from 213 irreducible k-points. The sums over the Fermi surface are at 300 K, without spin–orbit coupling. The plasma frequency is Drude's, unscreened. All electrons are taken to have one mean free path λ, which isn't calculated. Correlations that make electrons heavier are left out.", "These are the figures of the magnetic order that is given, and can change much with that order.", "The remaining notes are on the crystal's structure and ground state.", "r²SCAN can give a metal moments that are too large, or that the real one lacks, and can choose the wrong order.", "r²SCAN's large moments on Mn made several metals' volumes over 5% too large in our tests."], "structure": {"cell": {"a": 4.235, "c": 20.768}, "sites": [["Mn", "3a", 0, 0, 0], ["Mn", "3a", 0, 0, 0.4942], ["Ni", "3a", 0, 0, 0.1215], ["Cu", "3a", 0, 0, 0.6224], ["Sb", "3a", 0, 0, 0.2446], ["Sb", "3a", 0, 0, 0.7493]], "relaxed_in": "r²SCAN", "starting_structure": "a calculated one from the Materials Project"}, "values": {"plasma_frequency_eV": 4.72, "rms_fermi_velocity_1e5_m_per_s": 9.64, "resistivity_times_mean_free_path_1e-16_ohm_m2": 21.6, "lowest_plasma_frequency_eV": 4.71, "highest_plasma_frequency_eV": 4.73, "resistivity_times_mean_free_path_along_best_axis_1e-16_ohm_m2": 21.1, "resistivity_times_mean_free_path_along_worst_axis_1e-16_ohm_m2": 22.8, "spin_polarisation_of_current_percent": 100}, "ground_state": {"method": "r²SCAN", "program": "dft", "energy_above_hull_meV_per_atom": 2, "magnetic_order": "ferromagnetic"}, "notes_on_the_results": {"notes": ["The plasma frequency is 4.73 eV in the ab plane and 4.71 along c, with a root mean square of 4.72.", "The resistivity times λ is 21.1 × 10⁻¹⁶ Ω m² in the ab plane and 22.8 along c, with a harmonic mean of 21.6.", "The mean plasma frequency is 4.72 eV for the majority spin and 0.03 eV for the minority spin, which add in squares. In these sums the two spins have 0.16 and 0.00 states per eV and atom. With one relaxation time, the current's spin polarisation is 100%, in favour of the majority spin."]}, "run_times": {"this_property": ["r²SCAN single point with band energies, 3 runs (6 atoms, 864 k-points, spin-polarised): from 16 s (bands at 98 k-points) to 38 s (bands at 320 k-points) on 16 vCPUs, summing to 78 s.", "BoltzTraP2, band interpolation and Boltzmann transport, 2 runs (6 atoms, 9 bands): 19 s (98 irreducible k-points) and 25 s (213 irreducible k-points) on 4 vCPUs (AMD EPYC).", "Together these used 24 vCPU-minutes."]}}